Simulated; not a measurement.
{"material": "amorphous Sb₃₃Te₃₅Se₃₂", "family": "infrared chalcogenide glasses", "design": {"base": "Se", "second": "Te", "second_percent": 35, "third": "Sb", "third_percent": 33, "fourth": null, "fourth_percent": 0}, "nominal_atomic_percent": {"Sb": 33.0, "Se": 32.0, "Te": 35.0}, "method": "One cell of this glass, which learned potentials quenched from the melt and DFT then relaxed. One cell's values scatter about the glass's. The melts were cooled under a load, which was chosen to bring six trial glasses near their measured densities. So fast a quench leaves more disorder than a real glass has, and the composition may really crystallise or unmix. The cells were relaxed in r²SCAN+rVV10 at one k-point, without spin, first by VASP and then more tightly by our DFT code, which moved this cell's atoms by up to 0.62 Å. The density, the neighbours, the spectrum and HSE06's levels are our DFT code's, of the cells as it left them. The moduli, the formation energy and any dielectric constant are VASP's, of the cells as VASP had left them. A cell counts as relaxed if no force is over 0.15 eV/Å. A learned potential proposes how the ions follow a strain or a field, and directions in which it slides are pinned. That can leave one cell's modulus a fifth too high. The moduli are Voigt's averages, an upper bound. Neighbours are counted within 0.4 Å of the sum of their covalent radii but not across four-membered rings, and their means are over the atoms. The mean bond length averages each kind of bond's median. The formation energy is from the elements' crystals and molecules, whose runs had their own cutoff and k-meshes, with no correction. The electrons' responses are plain r²SCAN's. The spectrum is our DFT code's, of independent electrons on a 2×2×2 mesh, with the empty bands raised by HSE06's shift. Tauc's line is fitted where α is 100,000 to 400,000 per cm. The index is at 1550 nm, from that spectrum alone. The index leaves out the defects' absorption, below the Tauc gap or under 0.25 eV in r²SCAN. From that cut up to the foot of the range of Tauc's fit, or to 0.2 eV above the cut if that is higher, ε₂ is capped by a curve of Tauc's form, (1 − cut/E)², which is scaled to meet the spectrum there, so that ε₂ falls to zero with no step. That shape is a choice. The cut, and the share of ε₂ that the cap keeps, are the whole glass's. A nearly gapless cell's index can be a fifth from the others'. In plain r²SCAN this cell's gap is 0.36 eV at Γ, but 0.14 eV on the spectrum's mesh, so a gap at Γ overstates its band gap.", "check_against_measurements": {"summary": "Against measurements on chalcogenide films and glasses, this method's mean error, and its root-mean-square error in a change, were: density 3% low and 4% (32 cases, and 1 with no value); Young's modulus 14% low and 20% (32 cases); index 7% high and 11% (18 cases); dielectric constant κ 4% high and 24% (8 cases, and 2 with no value); Tauc gap 22% low and 29% (27 cases). Over amorphous materials of all sorts, they were 1% high and 2% for 50 bond lengths, and 1% high and 13% for 53 coordination numbers. Between like materials the Tauc gap did no better than predicting no change. There were too few cases to judge dielectric constant κ. No formation energy or thermal conductivity was compared. The check didn't have the cap on the spectrum, or our DFT code's relaxation, spectra and levels, so the errors with those are untested.", "properties": {"density": {"bar": "met", "least_change_taken_as_resolved": "10%"}, "Young's modulus": {"bar": "missed, with an error in a change of 20%, against a bar of 13% and 44% for predicting no change", "least_change_taken_as_resolved": "22%"}, "refractive index": {"bar": "missed, with an error in a change of 11%, against a bar of 3.5% and 22% for predicting no change", "least_change_taken_as_resolved": "13%"}, "mean bond length": {"bar": "missed, with an error in a change of 2.7% among films, against a bar of 2% and 22% for predicting no change", "least_change_taken_as_resolved": "4%"}, "mean coordination number": {"bar": "missed, with an error in a change of 13% (15% among films), against a bar of 10% and 69% for predicting no change", "least_change_taken_as_resolved": "17%"}}, "failed": {"Tauc gap, between like materials": "an error in a change of 29%, against a bar of 9% and 24% for predicting no change"}}, "atoms_in_the_cell": {"Sb": 34, "Se": 33, "Te": 36}, "density_g_per_cm3": 5.536, "youngs_modulus_gpa": null, "mean_coordination": 2.602, "mean_bond_length_angstrom": 2.754, "formation_energy_ev_per_atom": -0.073, "refractive_index": 3.968, "tauc_gap_ev": 0.909, "bulk_modulus_gpa": null, "shear_modulus_gpa": null, "hse06_gap_between_levels_at_gamma_ev": 0.53, "failures": ["It gave no response to a field. As VASP had left it, its gap in r²SCAN is under 0.25 eV, which is too narrow for a finite field."], "structure_from_the_learned_potential": {"cubic_cell_side_angstrom": 14.856, "positions_angstrom": {"Sb": [[13.086, 9.449, 13.954], [0.641, 12.62, 5.009], [6.589, 13.416, 10.132], [3.597, 11.008, 11.606], [5.154, 8.505, 14.43], [0.964, 11.443, 0.919], [11.072, 1.865, 6.8], [4.104, 13.012, 2.623], [2.735, 0.098, 10.69], [1.443, 6.671, 10.202], [1.551, 3.365, 13.013], [12.805, 3.981, 3.629], [4.568, 2.26, 3.039], [8.89, 8.092, 9.614], [12.381, 2.55, 12.712], [11.575, 6.67, 12.41], [5.372, 8.077, 9.549], [11.255, 7.899, 3.01], [10.243, 2.191, 1.424], [7.991, 13.424, 3.183], [0.992, 5.717, 6.047], [9.138, 3.86, 9.922], [1.203, 0.583, 1.265], [1.606, 4.547, 2.308], [7.501, 14.133, 14.171], [6.563, 6.553, 2.653], [9.075, 9.781, 5.459], [10.139, 5.748, 6.168], [5.873, 3.64, 14.104], [10.445, 14.694, 10.123], [0.382, 10.099, 8.066], [12.842, 13.258, 14.299], [11.593, 10.933, 10.735], [5.428, 2.378, 9.255]], "Se": [[8.966, 9.204, 2.916], [2.996, 2.638, 0.625], [14.368, 9.206, 1.3], [11.546, 1.504, 3.58], [4.224, 0.125, 8.501], [13.744, 9.533, 10.193], [12.662, 4.184, 6.226], [2.84, 13.599, 0.286], [10.812, 0.532, 12.678], [0.214, 3.814, 10.574], [12.673, 2.238, 0.439], [7.796, 2.091, 13.523], [5.825, 12.866, 5.181], [6.117, 14.731, 1.597], [9.558, 14.3, 7.378], [14.745, 11.868, 13.204], [13.823, 10.797, 5.955], [0.265, 2.644, 3.533], [7.795, 7.325, 0.499], [3.537, 4.366, 4.174], [6.775, 5.023, 10.348], [1.078, 12.752, 8.993], [2.835, 8.791, 9.557], [9.674, 8.422, 12.143], [10.117, 10.191, 8.665], [11.672, 7.358, 0.056], [4.02, 2.284, 11.481], [2.878, 9.938, 13.86], [5.976, 10.017, 11.397], [11.712, 2.188, 9.324], [7.501, 1.023, 10.1], [11.291, 11.188, 14.68], [12.592, 13.173, 9.822]], "Te": [[2.312, 10.715, 3.568], [8.379, 1.092, 4.415], [14.433, 4.934, 14.468], [2.513, 0.22, 3.905], [5.829, 1.15, 5.466], [7.823, 11.26, 14.739], [5.984, 10.435, 8.087], [2.633, 12.349, 7.018], [3.047, 7.664, 5.661], [11.507, 12.784, 6.69], [4.757, 6.091, 7.196], [4.9, 13.551, 12.459], [5.781, 10.53, 1.571], [3.945, 7.03, 1.632], [8.508, 3.405, 7.041], [10.069, 4.34, 12.966], [10.705, 12.083, 4.153], [13.734, 0.134, 6.297], [7.747, 7.351, 6.47], [11.63, 8.344, 5.819], [6.909, 3.845, 1.899], [0.424, 0.726, 13.006], [10.856, 6.072, 9.173], [8.831, 12.586, 11.719], [7.153, 6.034, 13.05], [5.97, 10.244, 5.246], [14.337, 7.195, 7.912], [3.308, 6.153, 12.544], [14.663, 6.67, 3.669], [13.932, 13.286, 2.152], [9.897, 5.411, 3.219], [2.822, 4.732, 8.695], [9.893, 14.239, 1.012], [0.9, 2.022, 6.826], [0.336, 1.456, 9.495], [1.192, 7.24, 14.002]]}}, "structure_relaxed_by_dft": {"cubic_cell_side_angstrom": 15.038, "positions_angstrom": {"Sb": [[13.206, 9.648, 14.261], [0.798, 12.565, 5.236], [7.095, 13.46, 10.48], [3.866, 10.952, 11.107], [4.505, 8.747, 14.188], [1.011, 11.569, 0.854], [11.517, 1.742, 6.71], [4.125, 13.354, 2.739], [3.124, 0.08, 10.915], [1.832, 6.098, 10.001], [1.48, 3.348, 13.052], [12.784, 4.002, 3.746], [4.44, 2.322, 3.114], [9.138, 8.464, 9.972], [12.584, 2.546, 12.886], [11.808, 6.976, 12.64], [5.577, 8.026, 9.449], [11.515, 8.152, 3.222], [9.924, 2.391, 1.316], [8.096, 13.635, 3.523], [1.052, 5.759, 5.958], [9.368, 4.063, 10.369], [1.211, 0.567, 1.193], [1.402, 4.539, 2.169], [7.718, 14.046, 14.539], [5.848, 7.068, 2.43], [9.194, 9.896, 5.627], [10.29, 5.831, 6.29], [6.186, 3.607, 14.44], [10.781, 14.851, 10.093], [0.53, 10.148, 8.385], [12.837, 13.433, 14.748], [12.03, 11.228, 10.947], [5.802, 2.18, 9.457]], "Se": [[9.001, 9.038, 3.181], [2.797, 2.823, 0.579], [14.644, 9.411, 1.328], [11.304, 1.735, 3.734], [4.48, 15.004, 8.732], [13.927, 9.578, 10.381], [12.86, 4.151, 6.33], [3.062, 13.957, 0.332], [11.052, 0.493, 12.66], [0.095, 3.784, 10.622], [12.417, 2.487, 0.468], [8.25, 2.142, 14.043], [5.881, 12.93, 5.211], [6.269, 14.965, 2.079], [9.897, 14.534, 7.017], [14.677, 12.148, 13.46], [14.205, 10.757, 6.16], [0.09, 2.569, 3.402], [7.288, 7.712, 0.407], [3.274, 4.47, 3.998], [6.906, 4.872, 10.634], [1.311, 12.624, 9.202], [3.043, 8.566, 9.464], [9.891, 8.723, 12.451], [10.323, 10.563, 9.011], [11.825, 7.505, 0.155], [4.272, 2.331, 11.598], [2.486, 10.128, 13.171], [6.132, 9.722, 11.538], [11.914, 2.035, 9.332], [7.738, 0.926, 10.737], [11.38, 11.306, 0.113], [12.946, 13.341, 9.762]], "Te": [[2.328, 10.855, 3.524], [8.109, 1.653, 4.529], [14.568, 5.085, 14.201], [2.255, 0.507, 3.917], [5.555, 1.491, 5.655], [7.94, 11.607, 1.112], [6.222, 10.53, 8.207], [2.843, 12.272, 7.192], [3.075, 7.765, 5.599], [11.77, 12.885, 6.538], [4.945, 6.04, 6.812], [5.086, 13.353, 12.485], [5.352, 10.907, 1.674], [3.229, 7.676, 1.484], [8.851, 3.142, 6.789], [10.236, 4.632, 13.044], [11.028, 11.96, 4.061], [14.069, 0.035, 6.356], [7.927, 7.432, 6.636], [11.75, 8.446, 6.053], [6.719, 4.358, 2.083], [0.117, 0.893, 13.144], [10.922, 6.263, 9.366], [8.994, 12.57, 12.381], [6.92, 6.143, 13.169], [5.997, 10.35, 5.405], [14.773, 6.94, 8.182], [3.848, 6.268, 12.865], [14.578, 6.738, 3.798], [14.266, 13.37, 2.247], [10.263, 5.58, 3.288], [3.214, 4.246, 8.07], [9.969, 14.575, 1.243], [0.783, 2.206, 7.014], [0.567, 1.461, 9.63], [0.915, 7.16, 12.955]]}}, "structure_as_vasp_had_left_it": {"cubic_cell_side_angstrom": 15.003, "positions_angstrom": {"Sb": [[13.145, 9.578, 14.283], [0.784, 12.597, 5.268], [6.946, 13.553, 10.311], [3.824, 10.942, 11.228], [4.624, 8.662, 14.254], [0.922, 11.563, 0.925], [11.443, 1.881, 6.629], [4.101, 13.242, 2.69], [3.003, 0.15, 10.868], [1.742, 6.359, 10.026], [1.58, 3.32, 13.114], [12.79, 3.982, 3.588], [4.511, 2.239, 3.141], [9.175, 8.351, 9.903], [12.585, 2.556, 12.926], [11.876, 6.852, 12.565], [5.585, 8.035, 9.481], [11.36, 8.12, 3.097], [9.785, 2.268, 1.321], [7.94, 13.568, 3.434], [1.141, 5.786, 5.921], [9.49, 3.932, 9.984], [1.211, 0.592, 1.324], [1.531, 4.56, 2.248], [7.638, 13.955, 14.361], [5.872, 6.927, 2.425], [9.177, 9.937, 5.575], [10.319, 5.852, 6.226], [6.122, 3.475, 14.268], [10.73, 14.862, 10.107], [0.471, 10.154, 8.353], [12.744, 13.376, 14.773], [11.967, 11.181, 10.947], [5.709, 2.261, 9.321]], "Se": [[8.909, 9.121, 3.117], [2.977, 2.704, 0.699], [14.48, 9.426, 1.46], [11.357, 1.657, 3.772], [4.395, 15.002, 8.688], [13.911, 9.568, 10.419], [12.824, 4.233, 6.201], [2.935, 13.819, 0.341], [11.067, 0.489, 12.676], [0.171, 3.815, 10.754], [12.305, 2.436, 0.538], [8.267, 2.065, 13.965], [5.804, 13.063, 5.291], [6.135, 14.856, 1.881], [9.822, 14.637, 7.112], [14.61, 12.11, 13.483], [14.073, 10.812, 6.164], [0.167, 2.639, 3.454], [7.141, 7.553, 0.274], [3.415, 4.404, 4.126], [6.925, 4.851, 10.377], [1.284, 12.624, 9.231], [3.042, 8.645, 9.369], [9.969, 8.608, 12.39], [10.322, 10.491, 8.963], [11.841, 7.36, 0.137], [4.223, 2.398, 11.506], [2.488, 10.081, 13.296], [6.096, 9.73, 11.666], [11.868, 2.149, 9.339], [7.691, 1.046, 10.592], [11.297, 11.234, 0.158], [12.886, 13.331, 9.776]], "Te": [[2.244, 10.813, 3.592], [8.251, 1.316, 4.482], [14.677, 5.001, 14.434], [2.431, 0.308, 4.0], [5.749, 1.164, 5.69], [7.851, 11.324, 0.545], [6.206, 10.556, 8.243], [2.82, 12.214, 7.235], [3.153, 7.815, 5.52], [11.667, 12.952, 6.635], [4.984, 6.173, 6.923], [5.06, 13.426, 12.454], [5.351, 10.739, 1.483], [3.234, 7.567, 1.529], [8.843, 3.37, 6.763], [10.247, 4.533, 12.826], [10.853, 12.109, 4.141], [14.009, 0.157, 6.404], [7.958, 7.442, 6.654], [11.777, 8.495, 5.919], [6.711, 4.221, 1.945], [0.206, 0.862, 13.263], [11.057, 6.246, 9.262], [8.982, 12.656, 12.092], [6.907, 5.936, 12.845], [5.986, 10.385, 5.437], [14.695, 7.027, 8.033], [3.815, 6.205, 12.799], [14.639, 6.687, 3.714], [14.163, 13.389, 2.335], [10.114, 5.545, 3.278], [3.179, 4.512, 8.313], [9.864, 14.413, 1.217], [0.755, 2.277, 7.049], [0.466, 1.496, 9.674], [1.042, 7.232, 13.426]]}}, "notes_on_the_results": {"why_null": "Values of youngs_modulus_gpa, bulk_modulus_gpa and shear_modulus_gpa that aren't known to be sound are left out."}, "run_times": ["melt and quench on a learned NEP in LAMMPS, and an anneal on PET-MAD-S 1.6, 6 runs (97 to 103 atoms): 778 to 1,033 s each on 4 vCPUs (AMD EPYC).", "r²SCAN+rVV10 relaxation in our DFT code, 6 runs (97 to 103 atoms): 106 to 757 s each on 8 vCPUs (AMD EPYC, Intel Xeon).", "r²SCAN optical spectrum and HSE06 levels in our DFT code, 6 runs (97 to 103 atoms): 128 to 286 s each on 16 vCPUs (AMD EPYC, Intel Xeon)."]}